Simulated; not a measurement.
{"formula": "CaAuZn5", "space_group": "Pnma", "property": "Mössbauer parameters", "of": {"nucleus": "197Au"}, "method": {"name": "r²SCAN", "program": "dft", "known_error": "Those of linear gold(I) were 11 to 38% too small, and those of square-planar gold(III) up to 1.9 mm/s off, most of all where the measured one is near zero."}, "notes": ["Spin–orbit coupling is left out, which can move the gradients at and beside Au. In our tests it moved some heavy elements' by next to nothing, and Bi's in Bi₂Se₃ by over half."], "values": {"sites": {"Au": {"isomer_shift_mm_per_s": null, "quadrupole_splitting_mm_per_s": -1.1, "Vzz_1e21_V_per_m2": -10.3, "asymmetry": 0.26, "Vzz_axis": "at 26° to its shortest bond (to Zn)"}}}, "structure": {"cell": {"a": 8.337, "b": 5.134, "c": 10.724}, "sites": [["Ca", "4c", 0.2374, 0.25, 0.0635], ["Au", "4c", 0.3619, 0.25, 0.3639], ["Zn", "4c", 0.0902, 0.25, 0.5167], ["Zn", "4c", 0.1913, 0.25, 0.7518], ["Zn", "4c", 0.4447, 0.25, 0.5993], ["Zn", "8d", 0.06, 0.0082, 0.3114]], "relaxed_in": "r²SCAN", "starting_structure": "a guess, made by putting other elements into another crystal's structure, and relaxing or resizing it with learned potentials"}, "ground_state": {"method": "r²SCAN", "program": "dft", "energy_above_hull_meV_per_atom": 11, "magnetic_order": "none"}, "notes_on_the_results": {"notes": ["The parameters are for atoms at rest. Velocities are for the γ ray of 77.3 keV. The splitting has the sign of eQVzz, for the ground level's tabulated quadrupole moment Q of +547 mb (Stone, IAEA, INDC(NDS)-0833, 2021).", "At Au the isomer shift comes out as +1.89 mm/s.", "By Löwdin's projections in the DFT code, Au's d orbitals hold 9.73 electrons, and dxy + dx²−y² − (dxz + dyz)/2 − dz² is 0.00, with z along the axis of Vzz. These counts move charge from anions to cations, so they compare only between sites with like neighbours, and to about 0.03 electron. A positive imbalance makes Vzz more positive, but uneven p orbitals, which aren't counted, often outweigh it.", "The isomer shift is against a source in Pt, from the density at the nucleus by a straight line that is fitted to the measured shifts of 12 sites. It misses those by nearly a fifth of their range, so the shift isn't given as a value."]}, "run_times": {"this_property": ["r²SCAN single point with electric field gradients (28 atoms, 240 k-points): 60 s on 4 vCPUs (Intel Xeon).", "r²SCAN single point with electric field gradients on a coarser k-mesh as a check (28 atoms, 120 k-points): 55 s on 4 vCPUs (Intel Xeon).", "r²SCAN single point (28 atoms, 200 k-points): 2.6 min on 16 vCPUs (Intel Xeon).", "Together these used 49 vCPU-minutes."]}}